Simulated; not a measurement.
{"formula": "Rh2CrIn", "space_group": "Fm-3m", "property": "magnetocrystalline anisotropy and orbital moments", "method": {"name": "r²SCAN with spin–orbit coupling, in the projected form, by second variation, summed by tetrahedra", "program": "dft", "known_error": "On 20 ferromagnetic metals in our tests, given their measured structures and orders, it had the measured easy direction for 16 and the anisotropy constant within a factor of two for 10, but another order can reverse its sign. r²SCAN has no unique form for spins that can tilt. On 60 random magnets with small cells, in the DFT code but with smearing, older PAW data and coarser k-meshes, the spin–orbit part in its multicollinear form, which we trust less, differed from the projected form's by a median of 21%, and had the other sign for 6. In the projected form, second variation came within 10% of self-consistent runs for 56 of the 58 of those that had both."}, "notes": ["In the calculated order, spins are opposed in half of the Cr–Cr pairs at 4.41 Å and in all at 6.24 Å. The real crystal's pattern can be another.", "The anisotropy is for 0 K, and includes the dipolar energy. We haven't tested the orbital moments against measurements.", "The remaining notes are on the crystal's structure and ground state.", "r²SCAN puts the magnetic metals Cr, Fe and Co too low in energy beside many of their compounds, so one that has been made can seem unstable, most of all where that element is among its competing phases.", "r²SCAN can give a metal moments that are too large, or that the real one lacks, and can choose the wrong order."], "values": {"anisotropy_constant_MJ_per_m3": 0.45, "anisotropy_energy_meV_per_magnetic_atom": 0.17, "easy_axis": "[1 1 −1]", "direction_is_clear_of_the_k_point_error": true, "orbital_moments_μB": {"spins along [1 1 −1]": {"Rh": -0.022, "Cr": 0.022}, "spins along [1 −1 0]": {"Rh": -0.005, "Cr": 0.026}}}, "structure": {"cell": {"a": 6.242}, "sites": [["Rh", "8c", 0.25, 0.25, 0.25], ["Cr", "4a", 0, 0, 0], ["In", "4b", 0.5, 0.5, 0.5]], "relaxed_in": "r²SCAN", "starting_structure": "a calculated one from the Alexandria database"}, "ground_state": {"method": "r²SCAN", "program": "dft", "energy_above_hull_meV_per_atom": 17, "magnetic_order": "antiferromagnetic"}, "notes_on_the_results": {"notes": ["Spin–orbit coupling is added to the collinear state by second variation. In r²SCAN the spin moments within atomic spheres are Cr ±3.15 μB.", "The easy axis is [1 1 −1]. Spins at right angles to it, along [1 −1 0], cost 0.170 meV per magnetic atom more, so K = 0.45 MJ/m³, to within about 0.10 from the k-points and how they are summed. The order has less symmetry than the crystal, and this is for the domain whose spins are reversed by the shortest step along [110] and kept by that along [011].", "In meV per magnetic atom, the energy along [1 −1 0] less that along [1 1 −1] is made of +0.299 from spin–orbit coupling in second variation with smearing, −0.074 from removing the smearing and −0.056 from the dipolar fields between the atoms (without a sample's shape). Half the change in each element's spin–orbit energy is Rh +0.222, Cr +0.074, In +0.022. That splits what two elements cause together equally between them, and would add up to the first part if second order were exact.", "Orbital moments are means over a site's atoms, projected on orthogonalised (Löwdin) atomic orbitals, in second variation, and positive where parallel to the atom's spin.", "The dipolar part is summed over the spin density of the run without spin–orbit coupling. It leaves out each atom's field on itself, taking an atom to be all the points that lie nearest to it.", "In its projected form, r²SCAN sees the spin density only along the direction that is being tested, so a tilt of the spins away from that direction has no exchange field.", "The finest k-mesh has 10,584 points. The directions' energies are summed on it by tetrahedra, which have no smearing but converge more slowly with the k-mesh. The density, the spin and orbital moments and the elements' shares have a Gaussian smearing of 0.1 eV. The PAW data and the cutoff, of 528 eV, are the defaults of the DFT code."]}, "run_times": {"this_property": ["r²SCAN single point (8 atoms, 392 k-points, spin-polarised): 12 s on 4 vCPUs (Intel Xeon).", "NumPy and SciPy, dipolar sum over the spin density: 3 s on 4 vCPUs (Intel Xeon).", "r²SCAN single point with force-theorem magnetic anisotropy, continued from the converged state, 3 runs (8 atoms, 392 k-points, spin-polarised): from 50 s to 5.7 min (10,584-point k-mesh for the non-self-consistent bands) on 4 vCPUs (Intel Xeon), summing to 9.2 min.", "Together these used 38 vCPU-minutes."]}}